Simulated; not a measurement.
{"formula": "Sr7Bi3O2", "space_group": "I4/mmm", "property": "a calculation that gave no result", "of": {"calculation": "the vibrations' shifts with pressure"}, "method": {"name": "the vibrations' shifts with pressure, for the crystal as relaxed in r²SCAN+rVV10", "program": "dft"}, "caution": "Some of these results are doubtful; see the notes after them.", "structure": {"cell": {"a": 5.038, "c": 28.02}, "sites": [["Sr", "2a", 0, 0, 0], ["Sr", "4e", 0, 0, 0.2003], ["Sr", "8g", 0, 0.5, 0.0941], ["Bi", "2b", 0, 0, 0.5], ["Bi", "4e", 0, 0, 0.3207], ["O", "4e", 0, 0, 0.09]], "relaxed_in": "r²SCAN+rVV10", "starting_structure": "a calculated one from the Alexandria database"}, "ground_state": {"method": "r²SCAN+rVV10", "program": "dft", "energy_above_hull_meV_per_atom": 54, "magnetic_order": "none"}, "notes_on_the_results": {"notes": ["No shifts with pressure are given, since the cell's shape doesn't follow smoothly."]}, "run_times": {"this_calculation": ["r²SCAN+rVV10 relaxation in a fixed cell, 7 runs (12 atoms, 256 k-points): from 12 s (1 step) to 20 s (4 steps) on 16 vCPUs, summing to 2.0 min."]}}